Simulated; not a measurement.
{"formula": "K2Cr4O13", "space_group": "Pc", "property": "band gap under pressure", "method": {"name": "r²SCAN, from cells of slightly less and more volume with the shape and atoms relaxed, at 0 K", "program": "dft", "known_error": "In our tests of r²SCAN on nine mostly stiff crystals without moments, the gap's dE/d ln V was on average 1.0 eV from the measured one and its dE/dP 7 meV per GPa, though a soft crystal's error per GPa can be many times that."}, "notes": ["The remaining notes are on the crystal's structure and ground state.", "The gap in r²SCAN is typically 20 to 30% too narrow, by our tests."], "caution": "Some of these results are doubtful; see the notes after them.", "values": {"gap_slope_with_pressure_meV_per_GPa": -11.2, "gap_slope_with_log_volume_eV": 0.18, "least_direct_gap_slope_with_log_volume_eV": 0.09, "hydrostatic_bulk_modulus_GPa": 16.0}, "structure": {"cell": {"a": 8.648, "b": 7.507, "c": 9.29, "beta": 93.08}, "sites": [["K", "2a", 0, 0.0967, 0], ["K", "2a", 0.2545, 0.3991, 0.6345], ["Cr", "2a", 0.2888, 0.0671, 0.2767], ["Cr", "2a", 0.6168, 0.3927, 0.9928], ["Cr", "2a", 0.6351, 0.072, 0.232], ["Cr", "2a", 0.9438, 0.4296, 0.3686], ["O", "2a", 0.0912, 0.4401, 0.8872], ["O", "2a", 0.1481, 0.0683, 0.7414], ["O", "2a", 0.2729, 0.238, 0.1739], ["O", "2a", 0.2923, 0.1225, 0.4427], ["O", "2a", 0.467, 0.0479, 0.74], ["O", "2a", 0.4649, 0.3981, 0.8913], ["O", "2a", 0.5982, 0.4704, 0.6179], ["O", "2a", 0.6375, 0.2159, 0.3544], ["O", "2a", 0.6393, 0.1753, 0.0636], ["O", "2a", 0.7793, 0.0558, 0.7544], ["O", "2a", 0.7763, 0.4345, 0.8991], ["O", "2a", 0.9295, 0.3511, 0.208], ["O", "2a", 0.9626, 0.2727, 0.4841]], "relaxed_in": "r²SCAN", "starting_structure": "a measured one from the Crystallography Open Database"}, "ground_state": {"method": "r²SCAN", "program": "dft", "energy_above_hull_meV_per_atom": 22, "band_gap_eV": 2.17, "magnetic_order": "none"}, "notes_on_the_results": {"notes": ["With 2% less and more volume (steps of 0.02 in ln V), and the shape and atoms relaxed, the pressure changes by +0.35 and −0.29 GPa, which is a bulk modulus of 16.0 GPa. Each 1% of volume changes a by 0.31%, b by 0.38% and c by 0.30%, and the angles too.", "The r²SCAN gap changes by −3 meV when squeezed and by +4 meV when stretched, so dE/d ln V is 0.18 eV and dE/dP is −11.2 meV per GPa.", "The least direct gap changes by −1 meV when squeezed and by +2 meV when stretched, so its dE/d ln V is 0.09 eV and its dE/dP is −5.4 meV per GPa.", "A slope of under 1 eV in the volume is within the method's error, so even its sign is unsure."]}, "run_times": {"this_property": ["r²SCAN relaxation in a fixed cell, 9 runs (38 atoms, 75 k-points): from 47 s (5 steps) to 2.7 min (8 steps) on 16 vCPUs, summing to 14 min.", "r²SCAN single point with band energies, 3 runs (38 atoms, 3×3×3 k-mesh): from 24 s (bands at 46 k-points) to 49 s (bands at 49 k-points) on 16 vCPUs, summing to 2.0 min.", "Together these used 4.3 vCPU-hours."]}}